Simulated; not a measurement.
{"formula": "Mn2TeSe3", "space_group": "Pm", "property": "magnetic ground state among collinear orders", "method": {"name": "r²SCAN+rVV10", "program": "dft", "known_error": "On metals of V to Ni other than oxides and halides in our tests, it told rightly whether a magnet has a net moment or is an antiferromagnet in 82 of 96, made strong magnets' net moments 14% too large on average, and gave moments to 13 of 22 that have no magnetic order. Its competing phases and elements may have used any of our builds. Put on one zero, their energies agreed within 0.13 meV per atom in nine of ten, but about one magnetic run in fifty ended in another state."}, "notes": ["The moments are spins alone, and a site's is that within a sphere whose radius is about 0.4 of its atom's shortest bond.", "A label such as Mn1 counts that element's sites, in the structure's order.", "The values with spin–orbit coupling rest on a further run, with no atom moved and the spins started along c. All the others leave it out.", "The polarisation is averaged over about 0.1 eV.", "Moments that are too large can reverse the polarisation's sign, as they do in iron.", "In our tests, without rVV10, r²SCAN made most magnetic metals' net moments too large, a few by over half. A weak moment can be several times too large, and even a large one may not be real.", "Without a U, r²SCAN+rVV10 can turn an insulating sulfide or selenide with moments into a metal, as r²SCAN did GaV₄S₈ in our tests, though most such metals had no gap in HSE06 either.", "r²SCAN's large moments on Mn made several metals' volumes over 5% too large in our tests."], "caution": "Some of these results are doubtful; see the notes after them.", "structure": {"cell": {"a": 6.346, "b": 3.644, "c": 5.757, "beta": 89.88}, "sites": [["Mn", "1a", 0, 0, 0], ["Mn", "1b", 0.4793, 0.5, 0.0057], ["Te", "1a", 0.6567, 0, 0.7233], ["Se", "1a", 0.3244, 0, 0.2478], ["Se", "1b", 0.1588, 0.5, 0.7596], ["Se", "1b", 0.8201, 0.5, 0.2232]], "relaxed_in": "r²SCAN+rVV10", "starting_structure": "a calculated one from the Open Quantum Materials Database"}, "values": {"magnetic_order": "ferromagnetic", "kind_of_order_is_decided_in_this_method": true, "net_moment_μB_per_formula_unit": 6.11, "magnetisation_T": 0.53, "site_moments_μB": {"Mn1": 3.45, "Mn2": 3.39, "Te": -0.26, "Se1": -0.14, "Se2": -0.18, "Se3": -0.18}, "spin_polarisation_at_fermi_level_percent": 72, "with_spin_orbit": {"sizes_of_spin_moments_μB": {"Mn": 3.43, "Te": 0.24, "Se": 0.16}, "net_spin_moment_μB_per_formula_unit": 6.19}, "without_it_on_the_same_k_points": {"sizes_of_spin_moments_μB": {"Mn": 3.43, "Te": 0.25, "Se": 0.17}, "net_spin_moment_μB_per_formula_unit": 6.15}, "list_of_orders": [{"order": "parallel spins", "energy_meV_per_magnetic_atom": 0}, {"order": "spins opposed in none of the Mn1–Mn2 pairs at 3.55 Å, none at 3.78 Å and half of the Mn1–Mn1 pairs at 5.72 Å", "energy_meV_per_magnetic_atom": 22}, {"order": "spins opposed in all of the Mn1–Mn2 pairs at 3.55 Å, none at 3.78 Å and none of the Mn1–Mn1 pairs at 5.72 Å", "energy_meV_per_magnetic_atom": 32}]}, "ground_state": {"method": "r²SCAN+rVV10", "program": "dft", "energy_above_hull_meV_per_atom": 42}, "notes_on_the_results": {"notes": ["By their coarse meshes of k-points, the list's energies can be several meV off.", "This is the lowest state found from 18 collinear starts. The list's distances and energies, per Mn, are from rougher runs with fewer k-points, on the structure relaxed from parallel spins. With the two compared states relaxed and with the full k-points, the best other state of short period (spins opposed in none of the Mn1–Mn2 pairs at 3.55 Å, none at 3.78 Å and all of Mn1–Mn1 at 5.72 Å) lies 34 meV per Mn higher. An order that turns over less often, as with two layers up and two down, or unevenly, as with one spin in four, lies closer to parallel spins, at +18.7 meV per Mn with the full k-points, but isn't counted as the best other state. At least one more order whose period is longer than the shortest in its direction lies closer too, and isn't counted either. The list leaves out further states, from +41 up."]}}